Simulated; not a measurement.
{"formula": "LiCaYBr6", "space_group": "P-31c", "property": "point defect", "of": {"defect": "Br vacancy"}, "method": {"name": "DD-RSH-CAM supercell at one k-point, with the atoms held where r²SCAN+rVV10 left them after a search in PBEsol, and corrected for its size", "program": "VASP 6.6.1, with our DFT code for the band gap and the permittivities, and pydefect 0.10.1 for the correction", "known_error": "Seven anion vacancies' levels were 0.2 eV from measured ones on average."}, "notes": ["Charges from +1 to −1 were calculated, in a supercell of 54 atoms whose images lie 12.0 Å apart. There, at one mean-value k-point, away from Γ, VASP relaxed eight defect structures with PBEsol, and then, with r²SCAN+rVV10, the best at each charge that the defect held. A relaxation stops, often at its first step in the second functional, once it is predicted to gain under 4 meV more in the first or 8 meV in the second, and that gain is counted. One that runs out of steps may have up to 50 meV left. The size correction (after Kumagai and Oba) uses a static permittivity of 8.3 to 8.7 by axis.", "Only the nearest neighbours are listed, so longer bonds may be left out.", "The remaining notes are on the crystal's structure and ground state.", "The gap of a halide in r²SCAN+rVV10 is typically 25 to 35% too narrow, by our tests."], "caution": "Some of these results are doubtful; see the notes after them.", "values": {"host_band_gap_eV": 6.78, "stable_charges": [1, 0, -1], "transition_levels": [{"charges": "+1/0", "above_valence_band_eV": 5.24, "below_conduction_band_eV": 1.54}, {"charges": "0/-1", "above_valence_band_eV": 5.75, "below_conduction_band_eV": 1.02}]}, "structure": {"cell": {"a": 6.932, "c": 12.756}, "sites": [["Li", "2c", "1/3", "2/3", 0.25], ["Ca", "2b", 0, 0, 0], ["Y", "2d", "2/3", "1/3", 0.25], ["Br", "12i", 0.0074, 0.3499, 0.127]], "relaxed_in": "r²SCAN+rVV10", "starting_structure": "a calculated one from the Alexandria database"}, "ground_state": {"method": "r²SCAN+rVV10", "program": "our DFT code", "energy_above_hull_meV_per_atom": 9, "magnetic_order": "none"}, "notes_on_the_results": {"notes": ["VASP then ran DD-RSH-CAM on three of the defect's structures and on the perfect cell, with the atoms held. Those are the states that were stable in r²SCAN or might become so, and the hybrid hasn't tested any other charge. The valence-band top is the perfect cell's highest level, moved by r²SCAN's step from its k-point to the true top, and the gap of 6.8 eV is DD-RSH-CAM's by our DFT code. DD-RSH-CAM's share of exact exchange falls from 100% at short range to 30% at long range, which is the inverse of the crystal's electronic permittivity, and is half way between at 0.4 Å.", "As the Fermi level rises through the gap, the defect's charge goes from +1 to 0, then −1. (+1/0) lies 5.24 eV above the valence-band top and 1.54 eV below the conduction-band bottom. (0/−1) lies 5.75 eV above the valence-band top and 1.02 eV below the conduction-band bottom.", "Counting from the valence-band top, the study from r²SCAN+rVV10's energies, in HSE06's gap of 5.2 eV, has (+1/0) at 4.05 eV; (0/−1) at 4.79 eV. That puts (+1/0) 1.17 eV and (0/−1) 0.42 eV below HSE06's conduction-band bottom.", "At a charge of +1, its nearest Li (at first 2.73 Å away) moves about 0.35 Å outwards, its nearest Y (at first 2.79 Å away) moves about 0.45 Å outwards, and its nearest Ca (at first 2.90 Å away) moves about 0.35 Å outwards. At a charge of 0, with one unpaired electron and 73% of the atoms' spin on one Y, its nearest Li (at first 2.73 Å away) moves about 0.05 Å outwards, its nearest Y (at first 2.79 Å away) moves about 0.15 Å inwards, and its nearest Ca (at first 2.90 Å away) moves about 0.2 Å inwards. At a charge of −1, one Ca atom nearby moves 1.0 Å towards the site, and then has 4 Br at 3.01 to 3.03 Å.", "In the study in r²SCAN, the last electron at a charge of −1 is bound hardly more deeply, if at all, than one that traps itself in the perfect crystal, which gains 0.31 eV with its self-interaction avoided. So it may belong or pass to the host, and that charge may not be stable."]}, "run_times": {"this_property": ["Our DFT code, r²SCAN DFPT permittivity and Born charges with their ground state (18 atoms, 32 k-points, further k-points of its own for the field's response): 17 s on 16 vCPUs (Intel Xeon).", "Our DFT code, RPA@r²SCAN dielectric matrix at one q-point with its ground state (18 atoms, 4 k-points, 2,215 empty bands, 100 eV screening cutoff): 3.6 min on 16 vCPUs (Intel Xeon).", "Our DFT code, DD-RSH-CAM single point (18 atoms, 12 k-points): 59 s on 16 vCPUs (Intel Xeon).", "Our DFT code, r²SCAN single point, 2 runs (18 atoms): 13 s (32 k-points) and 17 s (75 k-points) on 4 vCPUs (Intel Xeon).", "Our DFT code, r²SCAN single point with band energies (18 atoms, 32 k-points, bands at 25 k-points): 7 s on 16 vCPUs (Intel Xeon).", "Our DFT code, r²SCAN single point with band energies, 2 runs (18 atoms): 18 s (48 k-points, bands at 4 k-points) and 19 s (32 k-points, bands at 9 k-points) on 4 vCPUs (Intel Xeon).", "Our DFT code, HSE06 single point (18 atoms, 12 k-points): 29 s on 16 vCPUs (Intel Xeon).", "Our DFT code, r²SCAN DFPT Γ-point phonons, permittivity and Born charges with their ground state (18 atoms, 32 k-points, further k-points of its own for the field's response): 39 s on 16 vCPUs (Intel Xeon).", "pydefect, finite-size charge corrections, 9 runs: 1 to 3 s each on 4 vCPUs, summing to 21 s.", "Its runs, timed or not, include those on the perfect crystal, and the semilocal search for the defect's structures."]}}